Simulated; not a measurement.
{"material": "amorphous Ta₅₉Al₁₈Zr₁₈Si₅ oxide", "nominal_atomic_percent": {"Al": 5.62, "O": 68.8, "Si": 1.56, "Ta": 18.41, "Zr": 5.62}, "how_its_cells_were_made": "The learned potential PET-MAD-S 1.6 cooled 6 melts of about 100 atoms (starting temperature 3900 to 4300 K) at 85 to 94 K/ps, with its pressure corrected to DFT's, to 45% of their starting temperature, and then to 300 K in a few ps. VASP, in r²SCAN+rVV10 without spin, then relaxed each glass's atoms and volume at 0 K. Springs kept the hot anions from pairing. So fast a quench leaves more disorder than a real glass has, and the composition may really crystallise or unmix.", "cell": "Number 6 of 6. One cell's values scatter about the glass's.", "atoms_in_the_cell": {"Al": 6, "O": 68, "Si": 1, "Ta": 18, "Zr": 6}, "structure": {"method": "A learned potential's quench, last relaxed in r²SCAN+rVV10 by our DFT code.", "cubic_cell_side_angstrom": 10.881, "positions_angstrom": {"Al": [[4.86, 7.18, 8.03], [6.54, 6.65, 2.3], [0.98, 1.7, 6.64], [10.12, 8.57, 9.9], [4.62, 6.44, 0.26], [10.02, 6.54, 5.06]], "O": [[2.47, 2.69, 2.95], [2.22, 1.4, 5.47], [1.03, 9.38, 4.58], [10.46, 5.52, 3.75], [1.83, 5.26, 2.06], [8.5, 10.08, 5.92], [2.68, 9.73, 0.14], [8.95, 1.21, 0.42], [7.44, 4.91, 8.87], [6.32, 7.18, 4.05], [4.77, 10.65, 6.98], [4.5, 0.93, 1.24], [10.69, 3.06, 1.89], [10.65, 0.29, 2.48], [10.26, 5.71, 0.99], [8.55, 9.5, 10.13], [10.47, 0.64, 6.26], [8.36, 4.01, 0.8], [1.49, 1.35, 8.26], [6.18, 9.73, 4.82], [3.89, 0.4, 9.49], [6.29, 7.98, 8.8], [8.76, 7.19, 10.1], [0.4, 7.39, 5.95], [1.75, 8.08, 2.13], [9.26, 0.92, 8.65], [5.32, 3.64, 2.59], [2.77, 6.36, 0.03], [4.71, 6.07, 2.03], [3.67, 10.09, 4.85], [6.34, 10.1, 10.84], [8.83, 2.88, 7.1], [8.6, 3.11, 3.54], [5.68, 3.88, 10.57], [7.36, 1.62, 5.41], [1.53, 1.26, 0.32], [3.05, 6.97, 8.1], [0.51, 3.35, 6.48], [9.15, 8.04, 4.58], [6.9, 1.9, 2.15], [6.28, 4.36, 4.89], [9.92, 4.45, 9.31], [10.59, 8.39, 0.9], [2.38, 10.75, 2.74], [8.22, 10.56, 3.16], [9.35, 5.61, 6.37], [7.09, 0.18, 8.02], [3.46, 3.84, 8.57], [4.31, 9.15, 2.44], [6.37, 1.58, 10.03], [2.02, 9.48, 8.0], [4.91, 1.69, 4.24], [3.34, 7.34, 4.51], [10.3, 8.74, 7.96], [5.36, 5.72, 7.09], [4.65, 5.91, 9.46], [6.65, 6.4, 0.42], [7.91, 5.66, 2.74], [4.89, 8.1, 6.43], [7.23, 8.32, 2.02], [3.52, 3.43, 0.91], [4.95, 8.15, 0.08], [0.64, 7.27, 9.85], [5.41, 2.5, 7.51], [0.32, 10.13, 10.12], [1.4, 4.13, 10.43], [1.04, 5.42, 7.98], [3.67, 4.78, 4.46]], "Si": [[4.91, 9.59, 5.79]], "Ta": [[8.0, 0.45, 9.94], [6.58, 2.76, 4.07], [8.55, 5.25, 10.31], [10.07, 4.25, 7.4], [5.47, 2.56, 0.97], [3.51, 4.59, 2.66], [8.54, 0.94, 6.79], [0.96, 6.79, 0.87], [5.33, 0.9, 8.36], [1.95, 10.78, 9.28], [1.53, 2.95, 1.01], [6.99, 8.22, 10.48], [2.53, 5.23, 9.21], [4.45, 9.93, 0.81], [9.4, 4.63, 2.5], [7.59, 8.98, 3.82], [3.14, 1.16, 3.94], [2.62, 8.82, 3.72]], "Zr": [[5.02, 6.16, 5.17], [10.36, 9.37, 5.95], [5.58, 4.25, 8.55], [0.85, 10.1, 1.3], [1.14, 7.52, 7.8], [9.06, 1.4, 2.36]]}}, "density": {"method": "The volume that VASP's r²SCAN+rVV10 gave after the learned potential's quench.", "known_error": "It was 4% from the measured density (root mean square) in 45 oxide glasses and dense films.", "g_per_cm3": 6.55}, "thermal_conductivity": {"method": "Calculated by the harmonic theory of Allen and Feldman, in r²SCAN+rVV10 without spin, by our plane-wave PAW DFT code. That relaxed the cell's atoms again at its volume, to 0.003 eV/Å, and found its force constants by perturbation theory, at 500 eV and Γ. They were interpolated to 4×4×4 wavevectors, with the long-ranged forces of the Born charges. A mode's diffusivity sums its couplings to the others by the heat flux, and we gave that sum's delta function a Gaussian's standard deviation of 1.2 meV, which is four spacings of the lower half of the modes. The modes have Bose–Einstein statistics, and the structure is frozen at every temperature. Anharmonicity, the long free paths of sound waves, any electrons' heat and a film's interfaces are left out.", "known_error": "It usually reads low, and it failed its check on films. For about 55 bulk oxide glasses at room temperature, it gave a median 0.8 of the measured value, and 0.65 to 1.1 for eight in ten. About a quarter of those were measured as diffusivities, which we multiplied by our own heat capacities. For 19 oxide and nitride films the median was 0.8 too, but that range was 0.5 to 1.6, and it predicted the changes between one laboratory's films no better than assuming none. In–Zn and In–Ga–Zn oxides read 0.45 to 0.75, and no oxide of Hf or Zr could be checked. Other temperatures are nearly unchecked, and the cold values can be much lower still, as Si₃N₄'s was at 100 K.", "at_300_k_w_per_m_k": 0.752, "along_x_y_and_z_at_300_k_w_per_m_k": [0.755, 0.804, 0.697], "by_temperature_w_per_m_k": {"100 K": 0.366, "150 K": 0.507, "200 K": 0.613, "250 K": 0.692, "300 K": 0.752, "400 K": 0.831, "500 K": 0.878, "600 K": 0.907}}, "dielectric_response": {"method": "Perturbation theory in r²SCAN+rVV10 by our DFT code, on a shifted 2×2×2 mesh, with the ions' part from the harmonic modes at Γ. One soft mode can dominate that part in a cell.", "known_error": "These weren't themselves checked against measurements. In 356 oxide cells both constants were a median 2% above those of a method in VASP, whose static constant erred by about 25% against measured oxides. That one was 1.6 to 1.8 times too high for five of nine films with much La or Zr, and only 0.4 to 0.6 of the four highest measured constants, those of Nb₂O₅, SrTa₂O₆, LaLuO₃ and a bismuth borate.", "electronic_dielectric_constant": 4.02, "static_dielectric_constant": 15.3, "mean_born_charges_e": {"Al": 3.27, "O": -2.32, "Si": 4.19, "Ta": 5.65, "Zr": 5.35}}, "run_times": ["r²SCAN+rVV10 relaxation, perturbation theory with a field and Allen–Feldman sums in our DFT code (99 atoms): 497 s on 16 vCPUs (AMD EPYC)."]}